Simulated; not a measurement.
{"material": "amorphous Mg₀.₉La₀.₁O₁.₀₅ on Ge", "family": "amorphous insulators on silicon, germanium and other cubic channels", "design": {"channel": "Ge", "host": "Mg", "guest": "La", "share": 0.1, "nitrogen": 0}, "what": "one periodic stack of amorphous Mg₀.₉La₀.₁O₁.₀₅ and Ge(001), with two interfaces", "formula": "La8Mg67Ge88O95", "method": "A stack is periodic, with two abrupt interfaces on Ge(001), and has no native oxide, interlayer, hydrogen or fixed charge. The insulator has just enough extra anions to take the electrons of the faces' cut bonds. The insulator was melted and quenched between the faces by the learned potential PET-MAD, with every mass set to 25 u, under restraints that keep the channel whole, its back bonds free of anions, the anions apart and the film unpolarised. Then r²SCAN relaxed it for up to about eight steps at one k-point, with the channel's inner planes held, and lined up the two sides by the potentials at their atoms. The insulator's edges are medians over 6 cells of the glass alone, which PET-MAD quenched and r²SCAN relaxed. They are from PBE0 with 1/ε∞ of exact exchange, in one snapshot of PET-MAD's zero-point and 300 K vibrations. The channel's edges are HSE06's at r²SCAN's lattice, with the valence edge raised as spin–orbit coupling raises r²SCAN's. The code is our DFT code, but for the channel's lattice and spin–orbit shift and the glass's ε∞, which are VASP's.", "check_against_measurements": {"summary": "This method failed its check, against internal photoemission from one group on 12 channels and photoemission from seven groups on silicon. Between channels, a change in the insulator's conduction edge over the channel's valence edge was 0.68 eV off (root mean square), where 0.5 was allowed and predicting no change gives 0.70. A change of insulator was 0.69 eV off for electrons, against 0.64, and 0.87 for holes, against 0.92. Without silica, both were about twice as far off as predicting no change. Against internal photoemission, the conduction edges of insulators other than silica lay 0.5 eV too low on silicon, on average, and 0.5 eV too high on germanium. Barriers for holes were 0.7 eV too high on average, and Al₂O₃'s and HfO₂'s on silicon 0.9 to 2.3 eV too high. Nine of the alloy channels weren't compared, SiGe among them. The channel's gap, which the barrier for electrons subtracts, is unchecked, as are the density, the permittivity and the bonds.", "properties": {}}, "caveats": ["The potential feels no long-range field, and it sets where the ions near the interface end up, and so the interface's dipole. Melting eight pairs again in r²SCAN moved their mean barriers by up to 0.7 eV, and the standard errors leave that out.", "A stack has a gap if r²SCAN gives it over 0.3 eV at its one k-point. The others are averaged in, and the mean is unsound if they are the majority.", "By our own rule, a cell is partly crystallised if its cations' strongest Bragg peak is over half a perfect crystal's. Glassy ones have 0.15 to 0.4 of it, and some lie between.", "The hybrid's gaps of these glasses can miss those of real films by about 2 eV either way. Silica's is 9.9 eV against a measured 8.9 (Afanas'ev and Stesmans, 2000)."], "this_stack": {"electron_barrier_ev": 2.394, "hole_barrier_ev": 2.607, "r2scan_gap_at_one_k_point_ev": 0.777}, "mean_of_all_stacks": {"electron_barrier_ev": 2.518, "hole_barrier_ev": 2.481, "percent_with_a_gap": 90.0}, "partly_crystallised": false, "strongest_bragg_peak_of_the_cations": 0.193, "mean_atom_of_the_channel_faces": {"bonds_to_insulator_anions": 2.062, "bonds_to_insulator_cations": 0.188, "bonds_along_the_face": 0.0, "share_with_under_four_bonds": 0.0}, "largest_force_left_ev_angstrom": 0.09, "quench_ps": 13.8, "structure_from_learned_potential": {"lattice_angstrom": [[11.361, 0.0, 0.0], [0.0, 11.361, 0.0], [0.0, 0.0, 32.744]], "sites_fractional": [["Ge", 0.0195, 0.0091, 0.4405], ["Ge", 0.2325, 0.2325, 0.4423], ["Ge", 0.9863, 0.4878, 0.4319], ["Ge", 0.2456, 0.7623, 0.4287], ["Ge", 0.5335, 0.0253, 0.4396], ["Ge", 0.7471, 0.2667, 0.4362], ["Ge", 0.5278, 0.5215, 0.4406], ["Ge", 0.7447, 0.7268, 0.4281], ["Ge", 0.134, 0.374, 0.394], ["Ge", 0.3776, 0.1244, 0.397], ["Ge", 0.1227, 0.8869, 0.3877], ["Ge", 0.3835, 0.6284, 0.3943], ["Ge", 0.6214, 0.3807, 0.3912], ["Ge", 0.8738, 0.127, 0.397], ["Ge", 0.6278, 0.8788, 0.3927], ["Ge", 0.8809, 0.6203, 0.3852], ["Ge", 0.0019, 0.2496, 0.3504], ["Ge", 0.2556, 0.0073, 0.3479], ["Ge", 0.0024, 0.7544, 0.346], ["Ge", 0.2565, 0.5021, 0.35], ["Ge", 0.4963, 0.2505, 0.3498], ["Ge", 0.7549, 0.0024, 0.3496], ["Ge", 0.5025, 0.7531, 0.3487], ["Ge", 0.7481, 0.4981, 0.3459], ["Ge", 0.125, 0.125, 0.3036], ["Ge", 0.375, 0.375, 0.3036], ["Ge", 0.125, 0.625, 0.3036], ["Ge", 0.375, 0.875, 0.3036], ["Ge", 0.625, 0.125, 0.3036], ["Ge", 0.875, 0.375, 0.3036], ["Ge", 0.625, 0.625, 0.3036], ["Ge", 0.875, 0.875, 0.3036], ["Ge", 0.0, 0.0, 0.2602], ["Ge", 0.25, 0.25, 0.2602], ["Ge", 0.0, 0.5, 0.2602], ["Ge", 0.25, 0.75, 0.2602], ["Ge", 0.5, 0.0, 0.2602], ["Ge", 0.75, 0.25, 0.2602], ["Ge", 0.5, 0.5, 0.2602], ["Ge", 0.75, 0.75, 0.2602], ["Ge", 0.125, 0.375, 0.2168], ["Ge", 0.375, 0.125, 0.2168], ["Ge", 0.125, 0.875, 0.2168], ["Ge", 0.375, 0.625, 0.2168], ["Ge", 0.625, 0.375, 0.2168], ["Ge", 0.875, 0.125, 0.2168], ["Ge", 0.625, 0.875, 0.2168], ["Ge", 0.875, 0.625, 0.2168], ["Ge", 0.0, 0.25, 0.1735], ["Ge", 0.25, 0.0, 0.1735], ["Ge", 0.0, 0.75, 0.1735], ["Ge", 0.25, 0.5, 0.1735], ["Ge", 0.5, 0.25, 0.1735], ["Ge", 0.75, 0.0, 0.1735], ["Ge", 0.5, 0.75, 0.1735], ["Ge", 0.75, 0.5, 0.1735], ["Ge", 0.125, 0.125, 0.1301], ["Ge", 0.375, 0.375, 0.1301], ["Ge", 0.125, 0.625, 0.1301], ["Ge", 0.375, 0.875, 0.1301], ["Ge", 0.625, 0.125, 0.1301], ["Ge", 0.875, 0.375, 0.1301], ["Ge", 0.625, 0.625, 0.1301], ["Ge", 0.875, 0.875, 0.1301], ["Ge", 0.9964, 0.0023, 0.0864], ["Ge", 0.2494, 0.2546, 0.0833], ["Ge", 0.0027, 0.5004, 0.0848], ["Ge", 0.2486, 0.7559, 0.0883], ["Ge", 0.4955, 0.0032, 0.0845], ["Ge", 0.7586, 0.244, 0.0889], ["Ge", 0.4952, 0.5016, 0.0901], ["Ge", 0.7521, 0.7558, 0.0868], ["Ge", 0.1285, 0.3847, 0.0366], ["Ge", 0.3785, 0.1343, 0.0386], ["Ge", 0.1282, 0.8838, 0.0455], ["Ge", 0.3788, 0.6332, 0.0481], ["Ge", 0.6338, 0.3798, 0.0548], ["Ge", 0.8787, 0.1292, 0.0405], ["Ge", 0.6287, 0.8809, 0.0427], ["Ge", 0.8889, 0.6423, 0.0445], ["Ge", 0.0114, 0.2403, 0.9937], ["Ge", 0.2228, 0.0258, 0.9999], ["Ge", 0.0272, 0.7508, 0.999], ["Ge", 0.247, 0.5436, 0.9989], ["Ge", 0.5324, 0.2616, 0.0057], ["Ge", 0.7297, 0.0266, 0.9983], ["Ge", 0.5283, 0.7237, 0.0056], ["Ge", 0.7421, 0.5196, 0.0145], ["Mg", 0.1231, 0.9766, 0.9064], ["Mg", 0.7986, 0.4202, 0.5897], ["O", 0.0897, 0.6152, 0.8282], ["Mg", 0.2801, 0.619, 0.5855], ["Mg", 0.0093, 0.9434, 0.8321], ["Mg", 0.628, 0.408, 0.527], ["Mg", 0.7631, 0.5444, 0.764], ["Mg", 0.8793, 0.154, 0.8947], ["O", 0.6786, 0.1834, 0.7096], ["La", 0.2672, 0.3152, 0.6625], ["Mg", 0.9238, 0.7156, 0.8355], ["Mg", 0.7177, 0.448, 0.6808], ["Mg", 0.4528, 0.6981, 0.7664], ["O", 0.4072, 0.3189, 0.7293], ["O", 0.3226, 0.5358, 0.9512], ["O", 0.3124, 0.281, 0.8081], ["Mg", 0.4763, 0.4922, 0.7213], ["O", 0.4777, 0.2206, 0.5402], ["Mg", 0.6108, 0.3138, 0.8637], ["O", 0.8568, 0.3906, 0.7691], ["O", 0.384, 0.4918, 0.6677], ["O", 0.7779, 0.439, 0.9716], ["Mg", 0.0818, 0.4097, 0.5695], ["Mg", 0.6232, 0.4776, 0.9388], ["Mg", 0.3848, 0.1149, 0.8817], ["O", 0.7649, 0.5118, 0.5376], ["Mg", 0.5129, 0.5766, 0.8411], ["O", 0.1606, 0.4361, 0.7094], ["Mg", 0.3854, 0.8549, 0.586], ["Mg", 0.9959, 0.372, 0.7278], ["O", 0.6312, 0.1509, 0.983], ["O", 0.0813, 0.8563, 0.7276], ["Mg", 0.8116, 0.1452, 0.5799], ["Mg", 0.2463, 0.8456, 0.741], ["O", 0.4967, 0.4484, 0.5714], ["Mg", 0.3509, 0.3862, 0.8527], ["Mg", 0.0031, 0.6767, 0.5854], ["Mg", 0.4149, 0.6481, 0.9138], ["Mg", 0.2896, 0.8651, 0.8419], ["O", 0.974, 0.0517, 0.581], ["O", 0.9862, 0.8211, 0.9552], ["O", 0.9632, 0.5059, 0.6034], ["Mg", 0.65, 0.1688, 0.5151], ["O", 0.7226, 0.4203, 0.893], ["O", 0.8853, 0.9659, 0.7016], ["O", 0.9548, 0.0043, 0.8882], ["Mg", 0.4437, 0.8142, 0.4995], ["O", 0.829, 0.1321, 0.7794], ["Mg", 0.7126, 0.8149, 0.7888], ["Mg", 0.737, 0.2064, 0.6541], ["Mg", 0.4723, 0.312, 0.7852], ["Mg", 0.9849, 0.3686, 0.6464], ["O", 0.1545, 0.6838, 0.6157], ["O", 0.8937, 0.8491, 0.8001], ["Mg", 0.544, 0.2805, 0.5932], ["Mg", 0.725, 0.2801, 0.7584], ["O", 0.5769, 0.6083, 0.8971], ["O", 0.8235, 0.7639, 0.4729], ["O", 0.8177, 0.586, 0.8205], ["Mg", 0.973, 0.1955, 0.8028], ["Mg", 0.3306, 0.0315, 0.6701], ["Mg", 0.7578, 0.0429, 0.7318], ["O", 0.0845, 0.0644, 0.7993], ["O", 0.4059, 0.8994, 0.6443], ["Mg", 0.5723, 0.9639, 0.6286], ["Mg", 0.991, 0.7427, 0.4815], ["O", 0.419, 0.1741, 0.6531], ["O", 0.1256, 0.1376, 0.9808], ["Mg", 0.7136, 0.0999, 0.823], ["O", 0.6097, 0.3439, 0.6481], ["O", 0.2643, 0.2732, 0.4929], ["O", 0.7865, 0.7042, 0.7377], ["Mg", 0.87, 0.4046, 0.9234], ["Mg", 0.4215, 0.7359, 0.6646], ["Mg", 0.731, 0.7219, 0.6087], ["Mg", 0.2039, 0.8432, 0.5211], ["O", 0.6985, 0.2819, 0.5666], ["Mg", 0.359, 0.3679, 0.9319], ["O", 0.4924, 0.0107, 0.9127], ["Mg", 0.7384, 0.6722, 0.5163], ["O", 0.5197, 0.4172, 0.8274], ["Mg", 0.26, 0.5724, 0.7043], ["La", 0.0713, 0.07, 0.726], ["La", 0.141, 0.6013, 0.8986], ["O", 0.3105, 0.0056, 0.7303], ["O", 0.9906, 0.3049, 0.5342], ["Mg", 0.8926, 0.9368, 0.5401], ["O", 0.7177, 0.5596, 0.6324], ["O", 0.8707, 0.2636, 0.6229], ["O", 0.1223, 0.1218, 0.4583], ["O", 0.3165, 0.7815, 0.79], ["Mg", 0.8874, 0.5942, 0.6528], ["Mg", 0.3748, 0.3725, 0.5267], ["O", 0.6678, 0.828, 0.6495], ["O", 0.4888, 0.4807, 0.4918], ["Mg", 0.6258, 0.1042, 0.9234], ["O", 0.9703, 0.2596, 0.8595], ["O", 0.5943, 0.1965, 0.7945], ["Mg", 0.2444, 0.3681, 0.7605], ["O", 0.7996, 0.76, 0.8824], ["O", 0.4649, 0.7657, 0.96], ["Mg", 0.2532, 0.6254, 0.8077], ["O", 0.9641, 0.2631, 0.9419], ["Mg", 0.5224, 0.5132, 0.6275], ["O", 0.8841, 0.3717, 0.4418], ["O", 0.2288, 0.4876, 0.548], ["Mg", 0.7565, 0.5882, 0.8767], ["O", 0.1567, 0.0428, 0.6583], ["O", 0.0125, 0.9353, 0.4903], ["O", 0.1288, 0.8504, 0.8641], ["O", 0.0718, 0.7288, 0.534], ["Mg", 0.6561, 0.7726, 0.7057], ["Mg", 0.2257, 0.1356, 0.8221], ["O", 0.8919, 0.4591, 0.6872], ["O", 0.0327, 0.2385, 0.6871], ["O", 0.5188, 0.9552, 0.5722], ["O", 0.2128, 0.3891, 0.8981], ["O", 0.6385, 0.9486, 0.8241], ["O", 0.24, 0.95, 0.954], ["O", 0.957, 0.5283, 0.8963], ["O", 0.7518, 0.9861, 0.9468], ["Mg", 0.0333, 0.1495, 0.6306], ["O", 0.3391, 0.568, 0.8588], ["O", 0.9137, 0.757, 0.6351], ["Mg", 0.5268, 0.2527, 0.6917], ["O", 0.0819, 0.3101, 0.7767], ["Mg", 0.8706, 0.8793, 0.9174], ["O", 0.5732, 0.7108, 0.81], ["O", 0.3609, 0.0225, 0.8298], ["O", 0.2683, 0.738, 0.6946], ["Mg", 0.3867, 0.8957, 0.934], ["O", 0.6417, 0.9142, 0.7421], ["O", 0.2671, 0.983, 0.5501], ["O", 0.5155, 0.6732, 0.7119], ["O", 0.6395, 0.4405, 0.7347], ["O", 0.6496, 0.6193, 0.4533], ["Mg", 0.817, 0.9198, 0.6481], ["O", 0.756, 0.0414, 0.5335], ["Mg", 0.6505, 0.9024, 0.5388], ["La", 0.1098, 0.1442, 0.5343], ["O", 0.1311, 0.6403, 0.9803], ["O", 0.5102, 0.9752, 0.4909], ["O", 0.2073, 0.1213, 0.8846], ["O", 0.3387, 0.5453, 0.7615], ["O", 0.3372, 0.7335, 0.5415], ["La", 0.1167, 0.8341, 0.6558], ["O", 0.7951, 0.7969, 0.5591], ["O", 0.1269, 0.2915, 0.6102], ["La", 0.5933, 0.8336, 0.8763], ["O", 0.7137, 0.1682, 0.8784], ["La", 0.4831, 0.0206, 0.7739], ["O", 0.14, 0.6784, 0.4554], ["Mg", 0.9174, 0.8232, 0.7405], ["Mg", 0.1497, 0.5864, 0.5066], ["Mg", 0.1085, 0.2559, 0.8971], ["O", 0.4482, 0.2752, 0.8911], ["Mg", 0.4205, 0.0597, 0.5381], ["O", 0.4447, 0.6652, 0.6086], ["La", 0.9699, 0.445, 0.8247], ["O", 0.3844, 0.7973, 0.886], ["O", 0.5005, 0.3652, 0.9676], ["Mg", 0.4843, 0.6198, 0.5492], ["O", 0.6318, 0.14, 0.4525], ["O", 0.6256, 0.6058, 0.9897], ["Mg", 0.8748, 0.4016, 0.5033], ["O", 0.9909, 0.5346, 0.4846], ["O", 0.724, 0.0569, 0.6272], ["O", 0.3036, 0.8497, 0.4682], ["O", 0.5811, 0.7408, 0.5246], ["O", 0.7237, 0.3092, 0.4881]]}, "structure_after_r2scan": {"lattice_angstrom": [[11.361, 0.0, 0.0], [0.0, 11.361, 0.0], [0.0, 0.0, 32.744]], "sites_fractional": [["Ge", 0.0167, 0.0013, 0.4357], ["Ge", 0.226, 0.2263, 0.4377], ["Ge", 0.9778, 0.48, 0.4284], ["Ge", 0.239, 0.7508, 0.4261], ["Ge", 0.5254, 0.0166, 0.4362], ["Ge", 0.7403, 0.2562, 0.4325], ["Ge", 0.5238, 0.5131, 0.437], ["Ge", 0.739, 0.7201, 0.4255], ["Ge", 0.1289, 0.3708, 0.392], ["Ge", 0.3728, 0.1194, 0.3951], ["Ge", 0.1221, 0.8791, 0.3853], ["Ge", 0.3804, 0.6233, 0.3927], ["Ge", 0.6171, 0.3733, 0.389], ["Ge", 0.8703, 0.1201, 0.3957], ["Ge", 0.6236, 0.8728, 0.3912], ["Ge", 0.8767, 0.617, 0.3834], ["Ge", 0.9978, 0.2454, 0.3492], ["Ge", 0.253, 0.0038, 0.3462], ["Ge", 0.9991, 0.7503, 0.3445], ["Ge", 0.2529, 0.4984, 0.3485], ["Ge", 0.4927, 0.2457, 0.3479], ["Ge", 0.7516, 0.9983, 0.3483], ["Ge", 0.4991, 0.7491, 0.3473], ["Ge", 0.7436, 0.4939, 0.3448], ["Ge", 0.125, 0.125, 0.3036], ["Ge", 0.375, 0.375, 0.3036], ["Ge", 0.125, 0.625, 0.3036], ["Ge", 0.375, 0.875, 0.3036], ["Ge", 0.625, 0.125, 0.3036], ["Ge", 0.875, 0.375, 0.3036], ["Ge", 0.625, 0.625, 0.3036], ["Ge", 0.875, 0.875, 0.3036], ["Ge", 0.0, 0.0, 0.2602], ["Ge", 0.25, 0.25, 0.2602], ["Ge", 0.0, 0.5, 0.2602], ["Ge", 0.25, 0.75, 0.2602], ["Ge", 0.5, 0.0, 0.2602], ["Ge", 0.75, 0.25, 0.2602], ["Ge", 0.5, 0.5, 0.2602], ["Ge", 0.75, 0.75, 0.2602], ["Ge", 0.125, 0.375, 0.2168], ["Ge", 0.375, 0.125, 0.2168], ["Ge", 0.125, 0.875, 0.2168], ["Ge", 0.375, 0.625, 0.2168], ["Ge", 0.625, 0.375, 0.2168], ["Ge", 0.875, 0.125, 0.2168], ["Ge", 0.625, 0.875, 0.2168], ["Ge", 0.875, 0.625, 0.2168], ["Ge", 0.0, 0.25, 0.1735], ["Ge", 0.25, 0.0, 0.1735], ["Ge", 0.0, 0.75, 0.1735], ["Ge", 0.25, 0.5, 0.1735], ["Ge", 0.5, 0.25, 0.1735], ["Ge", 0.75, 0.0, 0.1735], ["Ge", 0.5, 0.75, 0.1735], ["Ge", 0.75, 0.5, 0.1735], ["Ge", 0.125, 0.125, 0.1301], ["Ge", 0.375, 0.375, 0.1301], ["Ge", 0.125, 0.625, 0.1301], ["Ge", 0.375, 0.875, 0.1301], ["Ge", 0.625, 0.125, 0.1301], ["Ge", 0.875, 0.375, 0.1301], ["Ge", 0.625, 0.625, 0.1301], ["Ge", 0.875, 0.875, 0.1301], ["Ge", 0.996, 0.001, 0.0862], ["Ge", 0.2478, 0.2539, 0.083], ["Ge", 0.0025, 0.5009, 0.0844], ["Ge", 0.2497, 0.754, 0.0879], ["Ge", 0.4956, 0.0018, 0.0846], ["Ge", 0.7571, 0.2442, 0.0886], ["Ge", 0.4958, 0.4995, 0.0897], ["Ge", 0.7524, 0.7552, 0.0864], ["Ge", 0.1246, 0.3816, 0.0351], ["Ge", 0.376, 0.1309, 0.0379], ["Ge", 0.1265, 0.8803, 0.0449], ["Ge", 0.3762, 0.6279, 0.0468], ["Ge", 0.6317, 0.3769, 0.0528], ["Ge", 0.8744, 0.1251, 0.0397], ["Ge", 0.6246, 0.876, 0.0417], ["Ge", 0.8876, 0.6413, 0.0429], ["Ge", 0.0088, 0.2324, 0.9927], ["Ge", 0.2203, 0.0208, 0.9985], ["Ge", 0.0274, 0.7499, 0.9967], ["Ge", 0.2416, 0.54, 0.9974], ["Ge", 0.53, 0.2562, 0.0041], ["Ge", 0.7247, 0.0218, 0.9974], ["Ge", 0.5253, 0.7173, 0.004], ["Ge", 0.7417, 0.5162, 0.013], ["Mg", 0.1091, 0.9547, 0.9061], ["Mg", 0.7944, 0.3998, 0.5858], ["O", 0.0855, 0.5917, 0.8248], ["Mg", 0.2758, 0.5986, 0.5827], ["Mg", 0.9965, 0.9275, 0.8306], ["Mg", 0.6226, 0.3934, 0.5237], ["Mg", 0.7496, 0.5298, 0.7627], ["Mg", 0.8669, 0.1407, 0.8923], ["O", 0.6772, 0.1697, 0.7053], ["La", 0.2613, 0.296, 0.6597], ["Mg", 0.9193, 0.6995, 0.8353], ["Mg", 0.7093, 0.4295, 0.6781], ["Mg", 0.4453, 0.6767, 0.7643], ["O", 0.3972, 0.2999, 0.7257], ["O", 0.3138, 0.5214, 0.9497], ["O", 0.3002, 0.2628, 0.8058], ["Mg", 0.4669, 0.4727, 0.7182], ["O", 0.469, 0.2046, 0.5364], ["Mg", 0.6, 0.3001, 0.8657], ["O", 0.8457, 0.3776, 0.7654], ["O", 0.3757, 0.4766, 0.6635], ["O", 0.7756, 0.4371, 0.9696], ["Mg", 0.0766, 0.3922, 0.5659], ["Mg", 0.6189, 0.4689, 0.9383], ["Mg", 0.3733, 0.0953, 0.8808], ["O", 0.7589, 0.4964, 0.5338], ["Mg", 0.5064, 0.5537, 0.8393], ["O", 0.1509, 0.4159, 0.7057], ["Mg", 0.3956, 0.8171, 0.5863], ["Mg", 0.9852, 0.3519, 0.7242], ["O", 0.6255, 0.1436, 0.9809], ["O", 0.07, 0.8345, 0.7261], ["Mg", 0.8037, 0.1272, 0.5757], ["Mg", 0.2346, 0.8228, 0.7391], ["O", 0.4897, 0.4328, 0.5668], ["Mg", 0.3413, 0.3654, 0.8512], ["Mg", 0.9991, 0.6604, 0.5815], ["Mg", 0.407, 0.6311, 0.9123], ["Mg", 0.275, 0.8456, 0.8404], ["O", 0.9654, 0.0359, 0.5753], ["O", 0.9875, 0.8217, 0.9526], ["O", 0.96, 0.488, 0.5993], ["Mg", 0.6416, 0.1547, 0.5115], ["O", 0.7159, 0.4052, 0.8924], ["O", 0.8756, 0.9489, 0.6999], ["O", 0.9427, 0.9908, 0.886], ["Mg", 0.4357, 0.8043, 0.497], ["O", 0.8174, 0.1173, 0.7781], ["Mg", 0.7038, 0.796, 0.7872], ["Mg", 0.7332, 0.1904, 0.6501], ["Mg", 0.4607, 0.2906, 0.7827], ["Mg", 0.9798, 0.3457, 0.6425], ["O", 0.1511, 0.6727, 0.6099], ["O", 0.8839, 0.8303, 0.7988], ["Mg", 0.537, 0.2634, 0.5895], ["Mg", 0.7151, 0.264, 0.7555], ["O", 0.5683, 0.591, 0.8952], ["O", 0.8172, 0.7531, 0.4705], ["O", 0.8097, 0.5724, 0.8187], ["Mg", 0.9639, 0.1757, 0.8013], ["Mg", 0.3216, 0.0085, 0.6667], ["Mg", 0.7474, 0.0279, 0.7304], ["O", 0.0748, 0.0448, 0.7971], ["O", 0.4038, 0.8771, 0.6425], ["Mg", 0.5651, 0.9475, 0.6261], ["Mg", 0.9857, 0.7336, 0.4769], ["O", 0.4114, 0.1525, 0.6502], ["O", 0.1246, 0.133, 0.979], ["Mg", 0.6974, 0.083, 0.8203], ["O", 0.601, 0.3262, 0.6441], ["O", 0.2588, 0.2685, 0.4874], ["O", 0.7756, 0.6878, 0.7359], ["Mg", 0.8656, 0.3938, 0.9221], ["Mg", 0.4109, 0.7131, 0.6633], ["Mg", 0.731, 0.7069, 0.6071], ["Mg", 0.1991, 0.8304, 0.5207], ["O", 0.6902, 0.2646, 0.5619], ["Mg", 0.3494, 0.3521, 0.9311], ["O", 0.4841, 0.9923, 0.9108], ["Mg", 0.7338, 0.6581, 0.5138], ["O", 0.5131, 0.3932, 0.8256], ["Mg", 0.2508, 0.5515, 0.7024], ["La", 0.0647, 0.05, 0.7238], ["La", 0.1364, 0.582, 0.8952], ["O", 0.295, 0.9842, 0.727], ["O", 0.9849, 0.2948, 0.5288], ["Mg", 0.8841, 0.9218, 0.5357], ["O", 0.7113, 0.5417, 0.6287], ["O", 0.8644, 0.2461, 0.6173], ["O", 0.1155, 0.1165, 0.4523], ["O", 0.3096, 0.7629, 0.7879], ["Mg", 0.882, 0.5703, 0.6482], ["Mg", 0.3686, 0.3578, 0.5232], ["O", 0.6619, 0.812, 0.6469], ["O", 0.485, 0.4697, 0.4877], ["Mg", 0.6156, 0.0882, 0.922], ["O", 0.9617, 0.244, 0.8577], ["O", 0.5788, 0.169, 0.7871], ["Mg", 0.2322, 0.3474, 0.7578], ["O", 0.7891, 0.746, 0.8821], ["O", 0.4618, 0.7512, 0.9575], ["Mg", 0.2482, 0.6044, 0.8052], ["O", 0.9576, 0.2515, 0.9411], ["Mg", 0.5187, 0.4958, 0.6238], ["O", 0.8775, 0.3619, 0.4366], ["O", 0.2218, 0.4735, 0.5438], ["Mg", 0.7515, 0.5732, 0.8755], ["O", 0.1471, 0.0165, 0.6538], ["O", 0.0019, 0.9267, 0.484], ["O", 0.1122, 0.8279, 0.8623], ["O", 0.0634, 0.7182, 0.5294], ["Mg", 0.6466, 0.756, 0.7034], ["Mg", 0.2144, 0.1163, 0.8209], ["O", 0.8836, 0.4348, 0.6822], ["O", 0.0268, 0.2162, 0.6829], ["O", 0.5092, 0.9337, 0.5687], ["O", 0.2042, 0.3711, 0.8967], ["O", 0.6287, 0.928, 0.8223], ["O", 0.2337, 0.9402, 0.9532], ["O", 0.9473, 0.5185, 0.893], ["O", 0.7459, 0.9776, 0.9461], ["Mg", 0.0286, 0.1264, 0.6266], ["O", 0.3324, 0.5474, 0.8564], ["O", 0.9051, 0.7351, 0.631], ["Mg", 0.5207, 0.2325, 0.6888], ["O", 0.0694, 0.2893, 0.7732], ["Mg", 0.8602, 0.8673, 0.9163], ["O", 0.5645, 0.6886, 0.8077], ["O", 0.3484, 0.0025, 0.8285], ["O", 0.2573, 0.7163, 0.6921], ["Mg", 0.3772, 0.879, 0.9328], ["O", 0.6315, 0.8973, 0.7397], ["O", 0.2504, 0.9832, 0.542], ["O", 0.5068, 0.6553, 0.7095], ["O", 0.6294, 0.4234, 0.7313], ["O", 0.6493, 0.6053, 0.4478], ["Mg", 0.8068, 0.9066, 0.647], ["O", 0.7465, 0.0254, 0.5285], ["Mg", 0.6441, 0.8857, 0.5359], ["La", 0.1028, 0.1306, 0.5305], ["O", 0.1297, 0.6388, 0.9777], ["O", 0.5012, 0.9649, 0.4869], ["O", 0.195, 0.1006, 0.883], ["O", 0.3312, 0.5259, 0.7584], ["O", 0.3317, 0.7189, 0.5385], ["La", 0.1041, 0.8112, 0.6546], ["O", 0.7856, 0.7823, 0.5557], ["O", 0.123, 0.27, 0.6054], ["La", 0.5824, 0.8151, 0.8745], ["O", 0.7003, 0.1525, 0.8758], ["La", 0.4677, 0.9949, 0.7718], ["O", 0.1319, 0.662, 0.4501], ["Mg", 0.9066, 0.8053, 0.7395], ["Mg", 0.1407, 0.5737, 0.5031], ["Mg", 0.0999, 0.2372, 0.8961], ["O", 0.4361, 0.2563, 0.8904], ["Mg", 0.411, 0.0435, 0.5363], ["O", 0.4404, 0.6485, 0.6049], ["La", 0.9583, 0.4277, 0.8215], ["O", 0.367, 0.7786, 0.8852], ["O", 0.4967, 0.3551, 0.9647], ["Mg", 0.4787, 0.6022, 0.5437], ["O", 0.6242, 0.1312, 0.4478], ["O", 0.6238, 0.6007, 0.9882], ["Mg", 0.8688, 0.3898, 0.4994], ["O", 0.9811, 0.5251, 0.4808], ["O", 0.716, 0.0407, 0.6229], ["O", 0.2937, 0.8359, 0.4663], ["O", 0.5737, 0.7253, 0.5187], ["O", 0.7179, 0.2965, 0.4841]]}, "definitions": "The barrier for holes is the channel's valence edge less the insulator's, and that for electrons is the insulator's conduction edge less the channel's. By our own rule, the glass's valence edge passes over one filled level for every 20 anions, which in oxides usually puts it 0.2 to 0.7 eV under the highest, and with nitrogen can put it further. Its conduction edge passes over up to as many empty levels that are spread over fewer than ten atoms.", "run_times": ["r²SCAN and HSE06 on the channel's crystal in our DFT code (8 atoms): 44 s on 16 vCPUs (Intel Xeon).", "melt, quench and vibrations of the glass with PET-MAD, 6 runs (125 atoms): 1,093 to 1,283 s each on 4 vCPUs (Intel Xeon).", "r²SCAN relaxation of the glass in our DFT code, 6 runs (125 atoms): 181 to 916 s each on 16 vCPUs (AMD EPYC, Intel Xeon).", "levels of the glass in our DFT code, once with HSE06 and twice with dielectric-dependent PBE0, 6 runs (125 atoms): 374 to 967 s each on 16 vCPUs (AMD EPYC, Intel Xeon).", "melt and quench of the insulator on the channel with PET-MAD, 10 runs (258 atoms): 1,084 to 1,801 s each on 16 vCPUs (AMD EPYC).", "r²SCAN relaxation of the stack in our DFT code, 10 runs (258 atoms): 306 to 829 s each on 16 vCPUs (Intel Xeon)."]}